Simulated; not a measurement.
{"formula": "Fe2As", "space_group": "P4/nmm", "property": "phonon-limited electrical resistivity", "method": {"name": "An attempt at harmonic phonons and their coupling to each spin's electrons by linear response in PBEsol, without spin–orbit coupling, and then at the Boltzmann equation with the spins held as they came out, whose result our own script scales to the converged plasma energies", "program": "dft"}, "notes": ["Magnons and disorder of the spins are left out. They add to the resistivity and mix the two spins' currents, the more so the nearer the ordering temperature is, which isn't calculated here.", "These numbers are for spins that are held in order, which can itself make directions differ. If the real crystal orders only below 300 K, or not at all, then at 300 K its current isn't polarised, and any disordered moments may scatter more than the phonons do.", "It's in PBEsol since we don't run r²SCAN's linear response on magnets.", "The remaining notes are on the crystal's structure and ground state.", "r²SCAN puts the magnetic metals Cr, Fe and Co too low in energy beside many of their compounds, so one that has been made can seem unstable, most of all where that element is among its competing phases.", "r²SCAN can give a metal moments that are too large, or that the real one lacks, and can choose the wrong order."], "caution": "Some of these results are doubtful; see the notes after them.", "structure": {"origin_choice": 2, "cell": {"a": 3.83, "c": 5.72}, "sites": [["Fe", "2a", 0.75, 0.25, 0], ["Fe", "2c", 0.25, 0.25, 0.2793], ["As", "2c", 0.25, 0.25, 0.7186]], "relaxed_in": "r²SCAN", "starting_structure": "a measured one from the Crystallography Open Database"}, "values": {"resistivity_300K_microohm_cm": null}, "measured": ["The measured Néel temperature is 353 K, by differential scanning calorimetry, on a single crystal (Yang et al., Physical Review B, 2020)."], "ground_state": {"method": "r²SCAN", "program": "dft", "energy_above_hull_meV_per_atom": 42, "magnetic_order": "antiferromagnetic"}, "notes_on_the_results": {"notes": ["No value is given. PBEsol loses or turns 43% of its moments, so the response would be of another state than the ground state's. Either state may be the real one.", "The run's numbers follow all the same. They may be far off.", "The DFT code relaxed the crystal again in PBEsol, starting from the ground state's magnetic order, where its volume is 13.0% smaller, its cell's proportions change by 9% and its atoms move by up to 0.29 Å. The moments within its atoms' spheres are 43% below the ground state's. Linear response gave its harmonic phonons and their coupling to each spin's electrons, on a mesh that stands for a supercell 12 Å wide.", "With the spins held as they came out, the Boltzmann equation gives a perfect crystal 116 μΩ cm from phonons at 300 K, as the inverse of its mean conductivity. It is 175 in the plane of a and b, and 69.3 along c. The mean free path, weighted by the current, is 1.68 nm. That is so short that a real crystal's resistivity would begin to saturate.", "Carriers, in PBEsol: those of each spin have a plasma energy of 1.67 eV and 0.51 states per eV per atom, with λ = 0.61 and λ_tr = 0.61. λ_tr counts each collision by how much it turns the current.", "The two spins conduct alike along every direction, so the current isn't polarised.", "By Drude's formula, the resistivity is scaled from the plasma energies on the Fermi surface's mesh to the converged ones. On half as many points along each axis of that mesh, it differs by up to 7%. For any spin that carries much of the current, the full mesh's density of states is within 3% of the converged one. The phonons' own mesh wasn't refined. At q = (0, 0, 0.25), q = (0.5, 0, 0.25) and q = (0.5, 0.5, 0.25) in the reciprocal axes of the cell that is given, where a distortion would double the magnetic cell, the phonons are merely interpolated, so an instability there could be missed.", "The remaining notes are on the crystal's structure and ground state.", "Its volume ends 7% larger than in the measured structure from which it began, which is beyond the usual error.", "Learned potentials relaxed some other structures of this formula and put them higher, and DFT didn't calculate them, so one may still be lower."], "on_the_method": {"known_error": "It leaves out magnons and disorder of the spins, and in our tests it gave 0.24 to 0.79 times the measured resistivities of seven magnets that are ordered at 300 K, and Fe's current a polarisation of 21%, against 77% measured in a film (arXiv:2412.20531). Those runs had passed the checks that this one failed."}}, "run_times": {"this_property": ["PBEsol single point, 2 runs (12 atoms, spin-polarised): 6 s (50 k-points) and 21 s (588 k-points) on 4 vCPUs (AMD EPYC).", "PBEsol relaxation, 2 runs (12 atoms, 256 k-points, spin-polarised): 7 s (2 steps) and 13 s (8 steps) on 16 vCPUs (AMD EPYC).", "PBEsol DFPT electron–phonon coupling with its ground state and Boltzmann resistivity (12 atoms, 432 k-points, 16-point q-mesh, 8,192-point fine k- and q-mesh, spin-polarised): 40 min on 60 vCPUs (AMD EPYC).", "Together these used 41 vCPU-hours."]}}